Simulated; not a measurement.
{"material": "amorphous SiO₂/largely crystalline HfO₂ with an oxide layer of Ag", "family": "dipole layers between amorphous silica and largely crystalline hafnia", "design": {"dopant": "Ag", "codopant": null, "share": 50}, "added_cations_1e14_per_cm2": {"Ag": 7.26}, "method": "Learned potentials made this structure. NEP89 quenched the two films, and PET-MAD relaxed them, and then, with every mass set to 25 u, melted the middle of the stack at 5000 K, held it at 3200 K for 4.5 ps, cooled it to 1400 K in 9 ps and then to 100 K, and relaxed it. r²SCAN at 500 eV (PAW, Γ point, dipole correction) then relaxed it for up to 12 steps, towards 0.12 eV/Å. Atoms tagged 0 stayed where the potentials put them, and those tagged 2 moved as one body. The undoped stacks' and crystalline oxides' values were calculated beforehand in the DFT code, with the same PAW files. A threshold shift is the vacuum step of a blank, which is the same stack with a layer of HfO₂, less this stack's.", "check_against_measurements": "This method missed its check: for six elements, differences between mean shifts were 0.32 V off, where 0.25 was allowed and predicting no change gives 0.44. That supports a large change's direction, and not its size. The other quantities are unchecked. No measured shift was compared for Ag.", "limits": "There is no silicon channel, gate metal or fixed charge, and the layer was put at the interface by hand. The potentials have no explicit long-range electrostatics. PET-MAD's energies favour large dipoles more than r²SCAN's do, so it probably exaggerates differences between layers. The slab's free faces can set its gap. The melt's height is fixed by an assumed volume for each oxide, which the added thickness mostly repeats.", "note": "This is one small glass. Its step scatters from glass to glass by 0.6 to 1.2 V, depending on the layer, so only the mean of many is a prediction. A state's shares are as the DFT code divides it among the atoms, and another division would give other shares.", "zero_of_the_shifts": "The blank only adds HfO₂ to HfO₂, which should shift nothing, yet its vacuum step lies 0.26 ± 0.05 V from that of the stack with no layer, for an unknown cause. So the zero of these shifts is unsure by about that much, and those from the blank were mostly more negative than the measured ones.", "threshold_shift_of_all_cells_V": {"mean": -0.943, "standard_error": 0.082, "cells": 121, "mean_from_the_stack_with_no_layer": -0.669}, "r2SCAN": {"vacuum_step_hafnia_less_silica_eV": -0.239, "slab_gap_eV": 2.339, "highest_filled_state_shares": {"O": 0.47, "Si": 0.01, "Hf": 0.02, "Ag": 0.49}, "lowest_empty_state_shares": {"O": 0.4, "Si": 0.04, "Hf": 0.03, "Ag": 0.53}, "threshold_shift_V": -1.619, "largest_force_left_eV_per_angstrom": 0.649, "dopants": {"Ag": {"effective_coordination_number": 3.39, "oxygen_bond_angstrom": 2.321, "share_of_its_oxygens_on_Si": 0.61, "share_of_its_oxygens_on_Hf": 0.43}}, "Si_O_Si_bridges": 45, "oxygens_on_one_Si": 6, "O_O_bonds": 0}, "structure_from_the_learned_potentials": {"cell_angstrom": [10.5, 10.5, 29.0], "elements": "O O Si O Si O O O O O Si Si O O O O O O O Si O O Si O O O O O Si O O O O Si O Si O Si O O Si O O O Si O O O Si O Si Si Si Si Si O O O O O O O O O Si Si Si Si O Si O Si Hf O O O Hf Hf O O O O O O Hf Hf O O O O O O O O O O O O O O O Hf Hf O O Hf Hf O O Hf Hf O O O Hf O O Hf Hf Hf O Hf O O O O O Hf O O Hf Hf O Hf O O O O Hf Hf O O Hf Hf Ag Ag O Ag Ag Ag Ag Ag O Ag O O", "tags": "000100110111100000111011001101010000010101100100101111111100111110000000112212212121222121111221222222112111122221221122112121122211211112121112111111111111", "positions_angstrom": [[3.497, 2.172, 6.57], [4.709, 10.22, 8.897], [0.591, 2.062, 8.932], [7.523, 2.612, 9.596], [2.102, 1.363, 6.58], [1.678, 7.81, 5.472], [0.954, 2.187, 10.512], [2.955, 3.621, 11.536], [9.574, 1.588, 8.588], [8.814, 0.543, 10.777], [6.854, 3.998, 10.026], [9.134, 5.28, 11.918], [5.493, 3.786, 10.848], [1.025, 2.388, 5.914], [9.637, 4.157, 6.663], [4.038, 8.484, 6.124], [7.383, 0.137, 8.539], [5.687, 0.768, 6.73], [4.56, 8.374, 11.111], [4.327, 4.554, 11.659], [10.061, 5.996, 10.677], [10.448, 8.305, 9.205], [4.677, 1.019, 9.894], [7.849, 4.774, 11.032], [1.365, 6.654, 7.852], [8.922, 6.267, 8.283], [8.129, 7.725, 10.479], [2.282, 7.744, 10.126], [2.509, 8.99, 6.23], [8.655, 9.183, 12.624], [2.26, 10.498, 5.705], [3.294, 1.112, 10.696], [4.19, 7.248, 8.501], [8.236, 1.189, 9.407], [9.948, 6.637, 5.937], [6.011, 10.142, 7.871], [7.526, 5.428, 6.243], [3.86, 7.33, 10.114], [5.747, 3.474, 6.645], [5.341, 10.148, 13.017], [4.978, 2.168, 7.184], [8.665, 6.576, 12.788], [9.646, 4.156, 12.898], [4.911, 2.234, 8.827], [9.001, 5.64, 6.792], [6.413, 7.796, 12.693], [5.216, 6.1, 6.605], [1.629, 1.094, 8.128], [1.024, 0.86, 14.048], [0.963, 3.523, 8.292], [4.987, 8.612, 12.691], [9.368, 7.105, 9.616], [6.002, 1.051, 12.605], [2.296, 2.126, 11.461], [7.92, 7.848, 12.127], [3.905, 5.821, 10.69], [3.934, 8.219, 13.823], [2.02, 1.621, 12.952], [6.573, 4.87, 8.698], [2.074, 9.091, 7.783], [7.59, 1.072, 12.996], [5.889, 0.993, 10.956], [10.17, 0.68, 13.163], [5.362, 2.32, 13.308], [8.848, 0.268, 12.375], [6.244, 4.941, 7.09], [4.938, 7.596, 7.132], [1.471, 7.997, 8.778], [6.199, 8.6, 7.405], [1.042, 6.544, 6.254], [1.518, 5.007, 5.97], [0.704, 3.779, 6.689], [9.851, 9.667, 19.296], [6.19, 10.203, 17.699], [6.336, 6.513, 21.713], [9.836, 3.99, 21.523], [6.077, 3.713, 19.296], [8.086, 5.398, 22.005], [8.082, 9.277, 23.459], [8.087, 0.083, 19.917], [6.336, 3.989, 21.521], [1.636, 7.636, 16.36], [2.836, 6.513, 21.714], [2.838, 9.955, 17.602], [4.585, 5.399, 22.005], [1.084, 0.15, 21.991], [8.089, 6.838, 23.525], [0.775, 8.189, 19.109], [9.835, 1.27, 21.705], [9.898, 5.872, 18.072], [8.407, 8.235, 18.955], [9.902, 3.293, 17.354], [6.061, 7.413, 18.835], [4.583, 9.278, 23.463], [4.586, 6.838, 23.528], [1.167, 5.22, 19.834], [6.333, 9.241, 21.509], [4.584, 4.024, 23.474], [9.836, 6.516, 21.703], [4.584, 1.582, 23.52], [9.836, 9.244, 21.507], [6.336, 7.988, 23.095], [6.56, 9.302, 19.358], [4.551, 10.211, 19.728], [2.836, 9.239, 21.509], [7.88, 6.507, 18.049], [1.364, 6.601, 18.061], [2.842, 5.065, 17.777], [7.985, 7.132, 16.233], [1.084, 5.398, 22.004], [9.836, 7.986, 23.09], [1.086, 4.024, 23.476], [1.085, 1.582, 23.522], [4.819, 4.976, 13.089], [2.836, 7.987, 23.096], [2.835, 1.265, 21.703], [10.184, 0.219, 17.672], [3.115, 9.061, 15.673], [9.836, 2.732, 23.103], [6.335, 2.731, 23.101], [0.834, 1.869, 15.299], [9.994, 4.172, 19.236], [8.084, 4.024, 23.477], [3.149, 7.383, 18.959], [2.834, 3.989, 21.52], [8.02, 4.752, 19.662], [1.13, 0.047, 19.947], [4.584, 0.149, 21.989], [1.081, 6.837, 23.525], [6.335, 1.266, 21.707], [0.77, 1.808, 17.363], [2.806, 3.614, 19.297], [8.085, 1.582, 23.523], [2.616, 9.254, 19.416], [2.809, 2.225, 17.624], [4.412, 7.465, 16.373], [4.367, 0.188, 15.85], [1.084, 9.277, 23.462], [4.557, 6.314, 18.003], [8.085, 0.152, 21.99], [5.981, 2.468, 17.675], [4.597, 5.048, 19.792], [4.561, 0.947, 17.802], [2.835, 2.731, 23.099], [6.55, 8.819, 15.964], [1.55, 5.027, 10.14], [4.456, 2.485, 19.629], [7.041, 3.9, 13.452], [9.619, 3.792, 15.092], [5.735, 3.725, 15.857], [4.63, 6.103, 14.777], [3.737, 2.057, 14.813], [6.259, 5.116, 17.714], [10.009, 7.758, 15.852], [1.681, 9.997, 14.574], [0.943, 2.718, 19.301]]}, "structure_after_r2SCAN": {"cell_angstrom": [10.5, 10.5, 29.0], "elements": "O O Si O Si O O O O O Si Si O O O O O O O Si O O Si O O O O O Si O O O O Si O Si O Si O O Si O O O Si O O O Si O Si Si Si Si Si O O O O O O O O O Si Si Si Si O Si O Si Hf O O O Hf Hf O O O O O O Hf Hf O O O O O O O O O O O O O O O Hf Hf O O Hf Hf O O Hf Hf O O O Hf O O Hf Hf Hf O Hf O O O O O Hf O O Hf Hf O Hf O O O O Hf Hf O O Hf Hf Ag Ag O Ag Ag Ag Ag Ag O Ag O O", "tags": "000100110111100000111011001101010000010101100100101111111100111110000000112212212121222121111221222222112111122221221122112121122211211112121112111111111111", "positions_angstrom": [[3.497, 2.172, 6.57], [4.709, 10.22, 8.897], [0.591, 2.062, 8.932], [7.536, 2.615, 9.578], [2.102, 1.363, 6.58], [1.678, 7.81, 5.472], [0.919, 2.221, 10.5], [2.964, 3.557, 11.556], [9.574, 1.588, 8.588], [8.73, 0.494, 10.758], [6.872, 3.992, 10.02], [9.185, 5.268, 11.843], [5.498, 3.727, 10.784], [1.025, 2.388, 5.914], [9.637, 4.157, 6.663], [4.038, 8.484, 6.124], [7.383, 0.137, 8.539], [5.687, 0.768, 6.73], [4.638, 8.372, 10.956], [4.344, 4.471, 11.604], [10.092, 5.984, 10.609], [10.448, 8.305, 9.205], [4.648, 1.02, 9.888], [7.852, 4.804, 11.002], [1.365, 6.654, 7.852], [8.922, 6.267, 8.283], [8.124, 7.727, 10.431], [2.284, 7.704, 10.116], [2.509, 8.99, 6.23], [8.457, 9.208, 12.625], [2.26, 10.498, 5.705], [3.212, 1.08, 10.59], [4.19, 7.248, 8.501], [8.236, 1.189, 9.407], [9.948, 6.637, 5.937], [6.011, 10.142, 7.871], [7.526, 5.428, 6.243], [3.86, 7.283, 10.094], [5.747, 3.474, 6.645], [5.434, 10.003, 12.956], [4.978, 2.168, 7.184], [8.754, 6.602, 12.7], [9.764, 4.162, 12.798], [4.911, 2.234, 8.827], [9.001, 5.64, 6.792], [6.38, 7.603, 12.6], [5.216, 6.1, 6.605], [1.629, 1.094, 8.128], [0.941, 0.537, 13.81], [0.963, 3.523, 8.292], [5.002, 8.516, 12.557], [9.377, 7.105, 9.6], [5.886, 1.031, 12.671], [2.265, 2.079, 11.432], [7.884, 7.822, 12.073], [3.901, 5.785, 10.696], [3.826, 8.031, 13.499], [1.968, 1.428, 12.849], [6.573, 4.87, 8.698], [2.074, 9.091, 7.783], [7.48, 1.172, 12.972], [5.786, 1.051, 11.009], [10.026, 0.729, 13.048], [5.103, 2.144, 13.459], [8.678, 0.29, 12.357], [6.244, 4.941, 7.09], [4.938, 7.596, 7.132], [1.471, 7.997, 8.778], [6.199, 8.6, 7.405], [1.042, 6.544, 6.254], [1.518, 5.007, 5.97], [0.704, 3.779, 6.689], [9.512, 8.93, 18.675], [5.919, 9.449, 17.091], [6.035, 5.872, 21.101], [9.535, 3.35, 20.911], [5.845, 3.112, 18.788], [7.785, 4.757, 21.393], [7.78, 8.636, 22.847], [7.77, -0.662, 19.318], [6.035, 3.348, 20.91], [1.315, 7.006, 15.764], [2.534, 5.872, 21.103], [2.102, 9.506, 17.062], [4.284, 4.758, 21.393], [0.783, -0.49, 21.379], [7.788, 6.197, 22.913], [0.482, 7.508, 18.566], [9.534, 0.629, 21.093], [9.635, 5.145, 17.44], [8.126, 7.536, 18.149], [9.704, 2.449, 16.98], [5.848, 6.631, 18.307], [4.282, 8.637, 22.851], [4.284, 6.197, 22.916], [0.91, 4.59, 19.224], [6.032, 8.6, 20.898], [4.283, 3.383, 22.862], [9.535, 5.875, 21.091], [4.282, 0.942, 22.908], [9.535, 8.603, 20.896], [6.035, 7.347, 22.484], [6.288, 8.547, 18.74], [4.254, 9.569, 19.088], [2.534, 8.598, 20.897], [7.612, 5.707, 17.418], [1.068, 5.971, 17.443], [2.576, 4.467, 17.147], [7.687, 6.027, 15.481], [0.783, 4.758, 21.392], [9.535, 7.345, 22.478], [0.785, 3.384, 22.864], [0.784, 0.941, 22.91], [4.958, 4.825, 12.997], [2.534, 7.346, 22.484], [2.533, 0.624, 21.092], [9.77, -0.51, 17.082], [2.783, 8.689, 15.234], [9.534, 2.091, 22.491], [6.034, 2.09, 22.49], [0.889, 1.329, 15.192], [9.762, 3.479, 18.68], [7.783, 3.383, 22.866], [2.846, 6.764, 18.4], [2.532, 3.348, 20.908], [7.757, 4.18, 19.066], [0.778, -0.55, 19.297], [4.282, -0.492, 21.378], [0.779, 6.196, 22.914], [6.034, 0.625, 21.095], [0.662, 0.87, 17.195], [2.574, 3.06, 18.748], [7.784, 0.941, 22.912], [2.291, 8.618, 18.806], [2.688, 1.657, 17.194], [4.08, 7.209, 16.109], [3.949, -0.228, 15.543], [0.783, 8.636, 22.85], [4.259, 5.702, 17.432], [7.784, -0.489, 21.378], [6.059, 1.659, 17.415], [4.284, 4.458, 19.216], [4.464, 0.419, 17.41], [2.534, 2.09, 22.488], [6.592, 7.964, 15.596], [1.592, 5.002, 10.138], [4.242, 1.903, 19.121], [7.16, 4.482, 13.668], [9.618, 3.314, 14.903], [5.892, 2.7, 15.453], [4.439, 5.912, 14.581], [3.254, 2.113, 14.95], [5.91, 4.373, 17.107], [9.762, 6.725, 15.053], [1.428, 9.529, 13.97], [0.774, 2.071, 18.899]]}, "run_times": ["melt and quench of 2 cells with the learned potential PET-MAD, 64 runs (156 atoms): 2,082 to 5,046 s each on 4 vCPUs (AMD EPYC, Intel Xeon).", "r²SCAN relaxation, 124 runs (156 atoms): 103 to 966 s each on 16 vCPUs (AMD EPYC, Intel Xeon).", "HSE06 single point, 4 runs (156 atoms): 426 to 676 s each on 16 vCPUs (AMD EPYC, Intel Xeon)."]}